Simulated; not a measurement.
{"property": "binding energies and charge levels of a defect pair", "host": "diamond", "formula": "C", "space_group": "Fd-3m", "defect": "Si on a site of C next to an interstitial C", "symbol": "Si_C–C_i", "method": "The defects' values and the gaps are calculated by DFT, and not measured. The main ones are the hybrid HSE06's, with r²SCAN's beside them where those were obtained. The program is the DFT code, a plane-wave PAW code, at 420 eV, with one mean-value k-point in each supercell. In every functional the cell is held at r²SCAN's lattice, and the host's sites and the distances between them are r²SCAN's. At each charge r²SCAN relaxed many starts in the small cell (sites, bonds made or broken, spins and random moves), and the best of those in the main cell. HSE06 then relaxed the best few at the charges that might be stable, with further starts where a carrier might settle on one atom. In the main cell the lowest states' energies add r²SCAN's change from that k-point to a 2×2×2 mesh. Charged cells have Kumagai and Oba's correction (Phys. Rev. B 89, 195205), by our own code, with the static permittivity. Band edges are the perfect crystal's in the same functional, a hybrid's from a coarse mesh plus r²SCAN's change to a fine one, and they aren't shifted to the measured gap. As a check of the size, r²SCAN's lowest structures were relaxed again in the large cell. There is no spin–orbit coupling, dispersion term or vibrational energy. Each run's spin is collinear and fixed. Open shells with no net spin were tried only on dangling bonds in a covalent crystal, or where some moments had turned over by themselves. Holes on separate anions were mostly tried only with parallel spins, so their net spin is undecided.", "known_error": "Against 60 measured levels of pairs, most of them in Si and none a deep one in an oxide, this method's HSE06 missed by 0.09 eV on average and by at most 0.42, so close levels or spins may be in the wrong order, and 14 of the 60 came out metastable or at or beyond a band's edge. Against 18 measured binding energies HSE06 missed by 0.21 eV on average and by at most 0.74, nearly always binding too strongly. Other functionals' values weren't checked against measurements. Levels in wide-gap oxides and nitrides are probably less sure, since they move with the share of exact exchange. The large cell moved about 95% of r²SCAN's levels and bindings by 0.09 eV or less, though it tends to move a layered host's further. Searching 61 defects again, with three times the random moves, found a lower state in HSE06 for 5 of them, by 0.2 to 0.5 eV, and at 7 of 183 stable charges.", "definitions": "The two parts are nearest neighbours of their kinds of site, and an interstitial lies beside its partner or on an atom beside it. A binding energy is the separate parts' energy less the pair's, so it's positive where they attract. At a fixed charge the parts share it in the cheapest way that their counted states allow, which may leave a hole (h⁺) or an electron (e⁻) to the crystal. At a given Fermi level each has its own stable charge, and electrons come and go at that level. A neutral defect is the lowest of its neutral state and its charged ones with their carriers given to the crystal, at the band's edge or self-trapped. Each charge has the lowest sites, shape and spin that were found for it, so a level may join states on unlike sites. Levels are thermodynamic. Stable charges, structures and unlabelled values are HSE06's. A level at or just beyond an edge is of a localised state, and may lie inside the real gap, above all where HSE06's is too narrow. Another functional's values are for the same charges, from its own valence band, and may lie outside its own gap. They're left out where no such state was obtained in it, or its lowest isn't counted. A state isn't counted if a carrier has over 30% of its weight spread on the far half of the atoms, so shallow, hydrogen-like levels are missing, and such a donor or acceptor shows as charged across the gap. Nor is one in which the host breaks down at an extreme charge, by joining its anions with more holes than the parts bring or by further atoms leaving their sites, though most that have a milder charge's shape do count, as do most pairs with v_O at +2. Such states weren't searched in full. A state's energy is its cell's less the perfect cell's, with its electrons exchanged at the valence band's top and no reservoir for its atoms. Its nearest atoms are in Å from its middle. An atom's moment is the spin in its share of the cell, which can be a neighbour's dangling bond's. A small v is a vacancy.", "notes_with_values_in_HSE06_unless_they_name_another_method": ["Some of these results are doubtful; see the notes after them."], "band_gap_eV": {"HSE06": 5.3, "r2SCAN": 4.36}, "binding_energies": {"at_fixed_charge": [{"reaction": "Si_C(0) + C_i(+1) → Si_C–C_i(+1)", "binding_eV": {"HSE06": 1.04, "r2SCAN": 1.04, "r2SCAN_in_the_large_cell": 1.07}}, {"reaction": "Si_C(0) + C_i(0) → Si_C–C_i(0)", "binding_eV": {"HSE06": 1.19, "r2SCAN": 1.18, "r2SCAN_in_the_large_cell": 1.23}}, {"reaction": "Si_C(0) + C_i(-2) → Si_C–C_i(-2)", "binding_eV": {"HSE06": 3.01, "r2SCAN": 2.92, "r2SCAN_in_the_large_cell": 2.92}}], "by_fermi_level_in_HSE06": [{"fermi_level": "the valence band's top", "reaction": "Si_C(0) + C_i(+1) → Si_C–C_i(+1)", "binding_eV": {"HSE06": 1.04}}, {"fermi_level": "mid-gap", "reaction": "Si_C(0) + C_i(0) → Si_C–C_i(0)", "binding_eV": {"HSE06": 1.19}}, {"fermi_level": "the conduction band's bottom", "reaction": "Si_C(0) + C_i(-2) → Si_C–C_i(-2)", "binding_eV": {"HSE06": 3.01}}], "between_neutral_defects_in_HSE06": {"binding_eV": {"HSE06": 1.19}, "with_their_carriers_in_the_crystal": []}}, "stable_charges_in_HSE06": [1, 0, -2], "charge_transition_levels": [{"transition": "(+1/0)", "above_valence_band_eV": {"HSE06": 0.94, "r2SCAN": 0.44, "r2SCAN_in_the_large_cell": 0.42}, "below_conduction_band_in_HSE06_eV": 4.36}, {"transition": "(0/-2)", "above_valence_band_eV": {"HSE06": 3.84, "r2SCAN": 3.33, "r2SCAN_in_the_large_cell": 3.31}, "below_conduction_band_in_HSE06_eV": 1.46}], "levels_of_metastable_charges_between": [{"transition": "(0/-1)", "above_valence_band_eV": {"HSE06": 3.9, "r2SCAN": 3.38}, "below_conduction_band_in_HSE06_eV": 1.41}, {"transition": "(-1/-2)", "above_valence_band_eV": {"HSE06": 3.78, "r2SCAN": 3.28}, "below_conduction_band_in_HSE06_eV": 1.52}], "parts_alone": {"Si_C": {"stable_charges_in_HSE06": [0], "charge_transition_levels": []}, "C_i": {"stable_charges_in_HSE06": [1, 0, -1, -2], "charge_transition_levels": [{"transition": "(+1/0)", "above_valence_band_eV": {"HSE06": 1.1, "r2SCAN": 0.59, "r2SCAN_in_the_large_cell": 0.58}, "below_conduction_band_in_HSE06_eV": 4.21}, {"transition": "(0/-1)", "above_valence_band_eV": {"HSE06": 4.23, "r2SCAN": 3.67, "r2SCAN_in_the_large_cell": 3.65}, "below_conduction_band_in_HSE06_eV": 1.08}, {"transition": "(-1/-2)", "above_valence_band_eV": {"HSE06": 5.27, "r2SCAN": 4.73, "r2SCAN_in_the_large_cell": 4.67}, "below_conduction_band_in_HSE06_eV": 0.03}]}}, "states": [{"method": "HSE06, with r²SCAN's change to the finer mesh in its energy", "charge": 2, "stable_for_fermi_levels_eV": null, "net_spin_μB": 0, "structure": "One Si lies on a 4-fold site of C, with 4 C at 1.73 to 1.83 Å. One C lies 0.71 Å from a 4-fold site of C, with 3 C at 1.29 to 1.40 Å. Those two atoms are 2.79 Å apart. Of the host's other atoms, these have drawn apart: C–C from 1.54 to 2.32 Å.", "energy_eV": {"HSE06": -622.401}, "of_which_Kumagai_Oba_correction_eV": 1.511}, {"method": "HSE06, with r²SCAN's change to the finer mesh in its energy", "charge": 1, "stable_for_fermi_levels_eV": [0.0, 0.94], "net_spin_μB": 1, "structure": "One Si lies on a 4-fold site of C, with 4 C at 1.74 to 1.78 Å. One C lies 0.66 Å from a 4-fold site of C, with 3 C at 1.30 to 1.40 Å. Those two atoms are 2.61 Å apart. Of the host's other atoms, these have drawn apart: C–C from 1.54 to 2.31 Å and C–C from 1.54 to 2.11 Å. Its largest moments, in μB, are 0.58 on C.", "energy_eV": {"HSE06": -622.833}, "of_which_Kumagai_Oba_correction_eV": 0.457, "nearest_atoms": ["C 0.90 0.89 0.33", "Si -0.90 -0.89 -0.33", "C 0.69 0.72 -0.94", "C 1.81 1.81 0.76", "C 0.01 -0.01 0.93", "C 0.05 -1.95 -1.34", "C -1.95 0.06 -1.34", "C -1.93 -1.92 0.66", "C 2.67 0.82 1.56"], "next_state_found": {"method": "HSE06", "higher_by_eV": {"HSE06": 0.61}, "net_spin_μB": 1, "structure": "One Si lies on a 4-fold site of C, with 5 C at 1.73 to 2.12 Å. One C lies 0.66 Å from a 4-fold site of C, with 3 C at 1.29 to 1.44 Å and 1 Si at 2.12 Å. Those two atoms are 2.12 Å apart. Of the host's other atoms, these have drawn apart: C–C from 1.54 to 2.20 Å and C–C from 1.54 to 2.11 Å. Its largest moments, in μB, are 0.38 on C and 0.28 on C."}}, {"method": "HSE06, with r²SCAN's change to the finer mesh in its energy", "charge": 0, "stable_for_fermi_levels_eV": [0.94, 3.84], "net_spin_μB": 0, "structure": "One Si lies on a 4-fold site of C, with 4 C at 1.74 to 1.77 Å. One C lies 0.67 Å from a 4-fold site of C, with 3 C at 1.31 to 1.39 Å. Those two atoms are 2.58 Å apart. Of the host's other atoms, these have drawn apart: C–C from 1.54 to 2.32 Å and C–C from 1.54 to 2.14 Å. Its largest moments, in μB, are -0.64 on C and 0.57 on C. With opposed moments it may be a broken-symmetry stand-in, in which case the true spin state and the gaps to other spins may differ.", "energy_eV": {"HSE06": -621.891}, "of_which_Kumagai_Oba_correction_eV": 0, "nearest_atoms": ["C 0.88 0.88 0.34", "Si -0.88 -0.88 -0.34", "C 0.71 0.71 -0.95", "C 1.80 1.80 0.78", "C -0.01 -0.01 0.93", "C -1.95 0.05 -1.35", "C 0.05 -1.95 -1.35", "C -1.93 -1.92 0.64"], "next_state_found": {"method": "HSE06", "higher_by_eV": {"HSE06": 0.9}, "net_spin_μB": 0, "structure": "One Si lies on a 4-fold site of C, with 5 C at 1.73 to 1.89 Å. One C lies 0.72 Å from a 4-fold site of C, with 3 C at 1.29 to 1.46 Å and 1 Si at 1.89 Å. Those two atoms are 1.89 Å apart. Of the host's other atoms, these have drawn apart: C–C from 1.54 to 2.16 Å and C–C from 1.54 to 2.11 Å."}}, {"method": "HSE06, with r²SCAN's change to the finer mesh in its energy", "charge": -1, "stable_for_fermi_levels_eV": null, "net_spin_μB": 1, "structure": "One Si lies on a 4-fold site of C, with 5 C at 1.71 to 1.81 Å. One C lies 0.75 Å from a 4-fold site of C, with 3 C at 1.32 to 1.46 Å and 1 Si at 1.81 Å. Those two atoms are 1.81 Å apart. Of the host's other atoms, these have drawn apart: C–C from 1.54 to 2.16 Å and C–C from 1.54 to 2.16 Å. Its largest moments, in μB, are 0.61 on C.", "energy_eV": {"HSE06": -617.993}, "of_which_Kumagai_Oba_correction_eV": 0.168}, {"method": "HSE06, with r²SCAN's change to the finer mesh in its energy", "charge": -2, "stable_for_fermi_levels_eV": [3.84, 5.3], "net_spin_μB": 0, "structure": "One Si lies 0.33 Å from a 4-fold site of C, with 5 C at 1.75 to 1.95 Å. One C lies 0.68 Å from a 4-fold site of C, with 3 C at 1.33 to 1.39 Å. Those two atoms are 2.35 Å apart. Of the host's other atoms, these have drawn apart: C–C from 1.54 to 2.14 Å and C–C from 1.54 to 2.39 Å.", "energy_eV": {"HSE06": -614.211}, "of_which_Kumagai_Oba_correction_eV": 0.93, "nearest_atoms": ["C -0.79 -0.36 0.79", "Si 0.79 0.36 -0.79", "C -0.53 0.92 0.53", "C -1.72 -0.78 1.72", "C 0.06 -1.05 -0.06", "C 2.03 1.34 -0.01", "C 0.01 1.34 -2.02", "C 1.94 -0.62 -1.94"], "next_state_found": {"method": "HSE06", "higher_by_eV": {"HSE06": 1.54}, "net_spin_μB": 0, "structure": "One Si lies on a 4-fold site of C, with 5 C at 1.69 to 1.80 Å. One C lies 0.75 Å from a 4-fold site of C, with 3 C at 1.33 to 1.47 Å and 1 Si at 1.80 Å. Those two atoms are 1.80 Å apart. Of the host's other atoms, these have drawn apart: C–C from 1.54 to 2.20 Å and C–C from 1.54 to 2.17 Å."}}], "search": {"charges_tried": [-4, -3, -2, -1, 0, 1, 2, 3, 4], "r2SCAN_relaxations_in_the_small_cell": 592, "r2SCAN_relaxations_in_the_main_cell": 42, "HSE06_relaxations": 19}, "host_crystal": {"lattice": "relaxed in r²SCAN", "primitive_cell_Å": ["0.0000 1.7800 -1.7800", "-1.7800 -1.7800 0.0000", "0.0000 1.7800 1.7800"], "atoms_Å": ["C -1.3350 0.4450 -1.3350", "C -0.4450 1.3350 1.3350"], "static_permittivity_in_r2SCAN_xx_yy_zz": [5.8, 5.8, 5.8], "supercells": {"small": {"atoms": 96, "nearest_image_Å": 8.7}, "main": {"atoms": 216, "nearest_image_Å": 10.7, "matrix": [[-3, 0, 3], [-3, 0, -3], [-3, -6, -3]], "k_point": [0.23, -0.23, -0.25]}, "large": {"atoms": 512, "nearest_image_Å": 14.2}}}, "notes_on_the_results": {"notes_with_values_in_HSE06_unless_they_name_another_method": ["C_i(0) has another spin within 0.1 eV, so its spin is undecided."]}, "run_times": ["search of many r²SCAN relaxations, four at a time, in the small cell, 13 runs (96 to 97 atoms): 391 to 1,361 s each on 16 vCPUs (AMD EPYC, Intel Xeon).", "r²SCAN relaxation, in the main cell, 43 runs: 29 to 150 s each on 8 vCPUs (AMD EPYC, Intel Xeon).", "HSE06 band edges, in the primitive cell (2 atoms): 8 s on 32 vCPUs (AMD EPYC).", "r²SCAN band edges, in the primitive cell, 2 runs (2 atoms): 6 to 27 s each on 32 vCPUs (AMD EPYC).", "HSE06 relaxation, in the main cell, 20 runs: 4 to 26 s each on one H100.", "r²SCAN single point, in the main cell on 2×2×2 k-points, 21 runs: 34 to 92 s each on 16 vCPUs (AMD EPYC, Intel Xeon).", "r²SCAN single point, in the main cell, 8 runs: 20 to 47 s each on 8 vCPUs (AMD EPYC).", "r²SCAN relaxation, in the large cell: 44 s on 32 vCPUs (AMD EPYC).", "r²SCAN relaxation, in the large cell, 3 runs: 6 to 8 s each on one H100."]}